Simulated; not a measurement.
{"formula": "BaSn2F10", "space_group": "C2/c", "property": "refractive index and optical absorption", "method": {"name": "r²SCAN by independent particles, moved to HSE06's gap, without excitons, local fields, phonons or spin–orbit coupling", "program": "dft", "known_error": "In our tests on 54 crystals with direct gaps over 1.2 eV, it missed the refractive index measured below the gap by 3% on average, while Abbe numbers were about a quarter too high, and absorption near the edge was often only half the measured."}, "notes": ["The onsets rest on HSE06's gap, which is too narrow in such halides, and leave out excitons, which lower a real edge and so take back part of that error. In our tests on five, that gap lay from 1.5 eV under the measured edge of absorption to 0.3 above it.", "The remaining notes are on the crystal's structure and ground state.", "The gap of a halide in r²SCAN is typically 25 to 35% too narrow, by our tests."], "caution": "The crystal's structure or ground state is in some doubt; see the notes after the results.", "values": {"refractive_index_at_long_wavelengths": 1.5, "electronic_permittivity": 2.25, "refractive_index_at_589_nm": 1.51, "refractive_index_at_589_nm_by_polarisation": {"nearly perpendicular to the ab plane": 1.5, "along b": 1.5, "at 5° from a": 1.52}, "birefringence_at_long_wavelengths": 0.019, "birefringence_at_589_nm": 0.02, "abbe_number": 82, "onset_of_direct_absorption_at_1_per_μm_eV": 7.06, "onset_above_band_gap_eV": 0.14, "onset_of_direct_absorption_at_10_per_μm_eV": 7.55, "direct_absorption_at_589_nm_per_μm": 0, "efficiency_of_an_ideal_solar_cell_0.5_μm_thick_by_direct_absorption_percent": 0.0}, "structure": {"cell": {"a": 14.155, "b": 5.079, "c": 11.171, "beta": 112.46}, "sites": [["Ba", "4e", 0, -0.0512, 0.25], ["Sn", "8f", 0.176, 0.4766, 0.6155], ["F", "8f", 0.0953, 0.154, 0.5707], ["F", "8f", 0.1195, 0.3533, 0.9488], ["F", "8f", 0.0715, 0.3936, 0.1757], ["F", "8f", 0.1949, 0.1256, 0.3934], ["F", "8f", 0.241, 0.3066, 0.7981]], "relaxed_in": "r²SCAN", "starting_structure": "a calculated one from the Open Quantum Materials Database"}, "ground_state": {"method": "r²SCAN", "program": "dft", "energy_above_hull_meV_per_atom": 2, "magnetic_order": "none"}, "notes_on_the_results": {"notes": ["Every transition is moved up by 1.44 eV, which makes the least direct gap 6.92 eV, as in HSE06. That is also its band gap.", "The transition across r²SCAN's least direct gap, at Γ, is weak: its Kane energy 2|p|²/m is 0.49 eV, as a mean over polarisations. That is summed over the 2 transitions within about 0.03 eV of the lowest. The first transition at that point whose mean Kane energy is 1 eV or more lies 0.34 eV higher.", "Some polarisation reaches 1 per μm at 6.95 eV, and at 7.25 eV all of them do, a spread of 0.29 eV. The first polarisation lies at 10° from c and the last along a, 76° apart.", "Up to 14 eV, the mean ε₂, smoothed by 0.1 eV, has peaks of 1.1 at 9.7 eV and 2.2 at 12.9 eV.", "The remaining notes are on the crystal's structure and ground state.", "The crystal's relaxation moved far from the starting structure."]}, "run_times": {"this_property": ["HSE06 single point with band energies (26 atoms, 25 k-points, bands at 5 k-points): 28 s on 16 vCPUs (AMD EPYC).", "r²SCAN single point with independent-particle optics (26 atoms, 48 k-points, 12-point k-mesh for the optics, 197 bands, k·p interpolation between the k-points): 1.8 min on 4 vCPUs (AMD EPYC).", "r²SCAN single point with independent-particle optics (26 atoms, 48 k-points, 1 k-point for the optics, 60 empty bands): 39 s on 4 vCPUs (AMD EPYC).", "Together these used 17 vCPU-minutes."]}}